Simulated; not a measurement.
{"series": "cyclo[C(CH3)(SiH)CHCHCHCH]* → cyclo[C(CH3)(Si)CHCHCHCH]* + H*, on the clean faces of conductors", "what_changes": "the face", "about": "These values are gathered from the members' own records, and the series may have further members that aren't given here. A pair of members is compared in the methods that have both. The methods disagree on it if two put it in opposite orders, each by more than any stated margin, and it's otherwise too close to tell if one is within that margin. Signs are counted likewise. A percentage is null where the mean size is within the margin. Agreement between methods doesn't show that they're right.", "quantities": [{"quantity": "the reaction's energy, in eV", "methods_and_checks": ["Plane-wave PAW DFT. rev-vdW-DF2 made the structures and vibrations, from starts that learned potentials proposed, and r²SCAN+rVV10, optB88-vdW and RPBE are single points on those structures. optB88-vdW is close kin to rev-vdW-DF2, so their agreement shows little, and RPBE has no dispersion, so it binds large fragments too weakly. A star marks what is adsorbed. Each fragment is alone in its cell on a clean face, where a film that grows is crowded and rough. Energies are electronic, with no zero-point energy unless they say so. Against 9 binding energies of H, O and small molecules on Ru, Rh and Ir, derived from measurements, the mean absolute error was 0.33 eV (29% of the mean size) in rev-vdW-DF2, 0.49 (43%) in r²SCAN+rVV10, 0.33 (29%) in optB88-vdW and 0.29 (25%) in RPBE. In rev-vdW-DF2, all of them were too strong. RPBE's error is mostly that of NH₃ and two alkanes, which it binds too weakly or not at all. In rev-vdW-DF2, 7 differences between them of over 0.2 eV (0.61 on average) were 25% off, and 100% had the right sign. So rev-vdW-DF2 missed our pass mark (0.2 eV and 25%, with differences under 50% off and 85% right in sign). Trends between faces are barely tested. No measured case had a halogen, a precursor or a large ligand, or was on Mo or a compound."], "members": [{"member": "HfSi(210)", "rev-vdW-DF2": 0.25, "r²SCAN+rVV10": 0.31, "optB88-vdW": 0.34, "RPBE": 0.34}, {"member": "PtSi(011)", "rev-vdW-DF2": -0.28, "r²SCAN+rVV10": -0.36, "optB88-vdW": -0.24, "RPBE": -0.49}, {"member": "ScSi(010)", "rev-vdW-DF2": -0.13, "r²SCAN+rVV10": -0.18, "optB88-vdW": -0.15, "RPBE": -0.2}, {"member": "ZrSi₂(021)", "rev-vdW-DF2": -0.56, "r²SCAN+rVV10": -0.55, "optB88-vdW": -0.55, "RPBE": -0.87}], "agreement": {"margin": 0.05, "all methods but RPBE": {"on_each_member's_sign": {"agree": 4, "disagree": 0}, "on_each_pair's_order": {"agree": 6, "disagree": 0}}, "all methods": {"on_each_member's_sign": {"agree": 4, "disagree": 0}, "on_each_pair's_order": {"agree": 6, "disagree": 0}}, "r²SCAN+rVV10 against rev-vdW-DF2": {"on_each_member's_sign": {"agree": 4, "disagree": 0}, "on_each_pair's_order": {"agree": 6, "disagree": 0}, "mean_difference": -0.015, "mean_absolute_difference_as_percent_of_the_mean_size": 16.4, "mean_absolute_difference_in_changes_between_members_as_percent_of_their_mean_size": 18.6}, "optB88-vdW against rev-vdW-DF2": {"on_each_member's_sign": {"agree": 4, "disagree": 0}, "on_each_pair's_order": {"agree": 6, "disagree": 0}, "mean_difference": 0.03, "mean_absolute_difference_as_percent_of_the_mean_size": 13.1, "mean_absolute_difference_in_changes_between_members_as_percent_of_their_mean_size": 14.0}, "RPBE against rev-vdW-DF2": {"on_each_member's_sign": {"agree": 4, "disagree": 0}, "on_each_pair's_order": {"agree": 6, "disagree": 0}, "mean_difference": -0.125, "mean_absolute_difference_as_percent_of_the_mean_size": 55.7, "mean_absolute_difference_in_changes_between_members_as_percent_of_their_mean_size": 51.9}}}, {"quantity": "the barrier, as the rise from the reactants to the highest of them, the top and the products, in eV", "methods_and_checks": ["Plane-wave PAW DFT. rev-vdW-DF2 made the structures and vibrations, from starts that learned potentials proposed, and r²SCAN+rVV10, optB88-vdW and RPBE are single points on those structures. optB88-vdW is close kin to rev-vdW-DF2, so their agreement shows little, and RPBE has no dispersion, so it binds large fragments too weakly. A star marks what is adsorbed. Each fragment is alone in its cell on a clean face, where a film that grows is crowded and rough. Energies are electronic, with no zero-point energy unless they say so. Against 15 barriers of small molecules on Ru, Rh, Ir and NiAl, derived from measurements (three are those of functionals that match molecular beams, one of them RPBE), the mean absolute error was 0.41 eV (46% of the mean size) in rev-vdW-DF2, 0.50 (55%) in r²SCAN+rVV10, 0.35 (39%) in optB88-vdW and 0.16 (18%) in RPBE. On average rev-vdW-DF2 put the 7 from the gas 0.56 eV (77%) too low, the 5 splittings on the surface 0.29 eV (31%) too low and the 3 recombinations 0.28 eV (22%) too high. In rev-vdW-DF2, 29 differences between them of over 0.2 eV (0.87 on average) were 58% off, and 86% had the right sign. So rev-vdW-DF2 missed our pass mark (0.2 eV and 25%, with differences under 50% off and 85% right in sign). RPBE met it. Trends between faces are barely tested. No measured case had a halogen, a precursor or a large ligand, or was on Mo or a silicide."], "members": [{"member": "HfSi(210)", "rev-vdW-DF2": 0.58, "r²SCAN+rVV10": 0.66, "optB88-vdW": 0.63, "RPBE": 0.64}, {"member": "PtSi(011)", "rev-vdW-DF2": 0.45, "r²SCAN+rVV10": 0.49, "optB88-vdW": 0.52, "RPBE": 0.33}, {"member": "ScSi(010)", "rev-vdW-DF2": 0.48, "r²SCAN+rVV10": 0.47, "optB88-vdW": 0.46, "RPBE": 0.45}, {"member": "ZrSi₂(021)", "rev-vdW-DF2": 0.35, "r²SCAN+rVV10": 0.42, "optB88-vdW": 0.31, "RPBE": 0.0}], "agreement": {"margin": 0.05, "all methods but RPBE": {"on_each_member's_sign": {"agree": 4, "disagree": 0}, "on_each_pair's_order": {"agree": 4, "disagree": 0, "too_close_to_tell": 2}}, "all methods": {"on_each_member's_sign": {"agree": 3, "disagree": 0, "too_close_to_tell": 1}, "on_each_pair's_order": {"agree": 4, "disagree": 1, "too_close_to_tell": 1}}, "r²SCAN+rVV10 against rev-vdW-DF2": {"on_each_member's_sign": {"agree": 4, "disagree": 0}, "on_each_pair's_order": {"agree": 4, "disagree": 0, "too_close_to_tell": 2}, "mean_difference": 0.045, "mean_absolute_difference_as_percent_of_the_mean_size": 10.8, "mean_absolute_difference_in_changes_between_members_as_percent_of_their_mean_size": 41.7}, "optB88-vdW against rev-vdW-DF2": {"on_each_member's_sign": {"agree": 4, "disagree": 0}, "on_each_pair's_order": {"agree": 5, "disagree": 0, "too_close_to_tell": 1}, "mean_difference": 0.015, "mean_absolute_difference_as_percent_of_the_mean_size": 9.7, "mean_absolute_difference_in_changes_between_members_as_percent_of_their_mean_size": 55.6}, "RPBE against rev-vdW-DF2": {"on_each_member's_sign": {"agree": 3, "disagree": 0, "too_close_to_tell": 1}, "on_each_pair's_order": {"agree": 5, "disagree": 0, "too_close_to_tell": 1}, "mean_difference": -0.11, "mean_absolute_difference_as_percent_of_the_mean_size": 30.1, "mean_absolute_difference_in_changes_between_members_as_percent_of_their_mean_size": 183.3}}}]}